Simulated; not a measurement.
{"formula": "Au5Si", "space_group": "P1", "property": "electric field gradients and quadrupole couplings", "method": {"name": "r²SCAN", "program": "dft", "known_error": "These runs use's own PAW data, which differ from the ground state's."}, "notes": ["The gradients are for atoms at rest. Vzz is the tensor's principal value of largest size. A coupling is the size of eQVzz/h, for the isotope's tabulated quadrupole moment Q (Stone, IAEA, INDC(NDS)-0833, 2021). A site's number counts its element's sites in the structure's order.", "Spin–orbit coupling is left out, which can move the gradients at and beside Au. In our tests it moved some heavy elements' by next to nothing, and Bi's in Bi₂Se₃ by over half."], "caution": "Some of these results are doubtful; see the notes after them.", "values": {"sites": {"Au1": {"Vzz_1e21_V_per_m2": 16.0, "asymmetry": 0.81, "Vzz_axis": "at 67° to its shortest bond (to Si)", "isotope": "197Au", "quadrupole_coupling_size_MHz": 211, "highest_NQR_line_MHz": 116}, "Au2": {"Vzz_1e21_V_per_m2": -13.3, "asymmetry": 0.68, "Vzz_axis": "at 29° to its shortest bond (to Si)", "isotope": "197Au", "quadrupole_coupling_size_MHz": 176, "highest_NQR_line_MHz": 94.7}, "Au3": {"Vzz_1e21_V_per_m2": -15.5, "asymmetry": 0.25, "Vzz_axis": "at 72° to its shortest bond (to Si)", "isotope": "197Au", "quadrupole_coupling_size_MHz": 205, "highest_NQR_line_MHz": 104}, "Au4": {"Vzz_1e21_V_per_m2": 13.2, "asymmetry": 0.63, "Vzz_axis": "along b", "isotope": "197Au", "quadrupole_coupling_size_MHz": 175, "highest_NQR_line_MHz": 93.0}, "Au5": {"Vzz_1e21_V_per_m2": 17.9, "asymmetry": 0.86, "Vzz_axis": "at 69° to its shortest bond (to Si)", "isotope": "197Au", "quadrupole_coupling_size_MHz": 237, "highest_NQR_line_MHz": 132}, "Si": {"Vzz_1e21_V_per_m2": 1.81, "asymmetry": 0.61}}}, "structure": {"cell": {"a": 4.881, "b": 5.032, "c": 5.466, "alpha": 62.2, "beta": 84.56, "gamma": 70.17}, "sites": [["Au", "1a", 0, 0, 0], ["Au", "1a", 0.0128, 0.6282, 0.5904], ["Au", "1a", 0.3622, 0.2642, 0.1109], ["Au", "1a", 0.5212, 0.104, 0.6558], ["Au", "1a", 0.6447, 0.6161, 0.1954], ["Si", "1a", 0.0335, 0.1393, 0.4956]], "relaxed_in": "r²SCAN", "starting_structure": "a calculated one from the Alexandria database"}, "ground_state": {"method": "r²SCAN", "program": "dft", "energy_above_hull_meV_per_atom": 51, "magnetic_order": "none"}, "notes_on_the_results": {"notes": ["By Löwdin's projections in the DFT code, Au1's d orbitals hold 9.71 electrons, and dxy + dx²−y² − (dxz + dyz)/2 − dz² is −0.06, with z along the axis of Vzz; Au3's d orbitals hold 9.73 electrons, and dxy + dx²−y² − (dxz + dyz)/2 − dz² is +0.02, with z along the axis of Vzz; Au5's d orbitals hold 9.71 electrons, and dxy + dx²−y² − (dxz + dyz)/2 − dz² is −0.08, with z along the axis of Vzz. These counts move charge from anions to cations, so they compare only between sites with like neighbours, and to about 0.03 electron. A positive imbalance makes Vzz more positive, but uneven p orbitals, which aren't counted, often outweigh it.", "The gradient at Au1, Au2, Au3, Au4 and Au5 is less sure than the known error says. Those of linear gold(I) were 11 to 38% too small, and those of square-planar gold(III) up to 1.9 mm/s off, most of all where the measured one is near zero.", "At Si, a coarser mesh of k-points may change the gradient by up to a quarter, or by 0.04 × 10²¹ V/m² where it is small.", "Where the asymmetry is near 1, Vzz's sign and axis say little."]}, "run_times": {"this_property": ["r²SCAN single point with electric field gradients (6 atoms, 3,808 k-points): 3.0 min on 16 vCPUs (Intel Xeon).", "r²SCAN single point with electric field gradients on a coarser k-mesh as a check (6 atoms, 1,859 k-points): 44 s on 16 vCPUs (Intel Xeon).", "r²SCAN single point (6 atoms, 810 k-points): 30 s on 16 vCPUs (AMD EPYC).", "Together these used 67 vCPU-minutes."]}}